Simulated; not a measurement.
{"material": "amorphous SiO₂/largely crystalline HfO₂ with an oxide layer of 75% Sc and 25% V", "family": "dipole layers between amorphous silica and largely crystalline hafnia", "design": {"dopant": "V", "codopant": "Sc", "share": 75}, "added_cations_1e14_per_cm2": {"Sc": 5.44, "V": 1.81}, "method": "Learned potentials made this structure. NEP89 quenched the two films, and PET-MAD relaxed them, and then, with every mass set to 25 u, melted the middle of the stack at 5000 K, held it at 3200 K for 4.5 ps, cooled it to 1400 K in 9 ps and then to 100 K, and relaxed it. r²SCAN at 500 eV (PAW, Γ point, dipole correction) then relaxed it for up to 12 steps, towards 0.12 eV/Å. Atoms tagged 0 stayed where the potentials put them, and those tagged 2 moved as one body. The undoped stacks' and crystalline oxides' values were calculated beforehand in the DFT code, with the same PAW files. A threshold shift is the vacuum step of a blank, which is the same stack with a layer of HfO₂, less this stack's.", "check_against_measurements": "This method missed its check: for six elements, differences between mean shifts were 0.32 V off, where 0.25 was allowed and predicting no change gives 0.44. That supports a large change's direction, and not its size. The other quantities are unchecked. Measured with Sc alone, in other stacks: −0.05 V for a whole film of its oxide, with fixed charge taken out (Adachi et al., ECS Transactions 11(4), 157, 2007). No measured shift was compared for V.", "limits": "There is no silicon channel, gate metal or fixed charge, and the layer was put at the interface by hand. The potentials have no explicit long-range electrostatics. PET-MAD's energies favour large dipoles more than r²SCAN's do, so it probably exaggerates differences between layers. The slab's free faces can set its gap. The melt's height is fixed by an assumed volume for each oxide, which the added thickness mostly repeats.", "note": "This is one small glass. Its step scatters from glass to glass by 0.6 to 1.2 V, depending on the layer, so only the mean of many is a prediction. A state's shares are as the DFT code divides it among the atoms, and another division would give other shares.", "zero_of_the_shifts": "The blank only adds HfO₂ to HfO₂, which should shift nothing, yet its vacuum step lies 0.26 ± 0.05 V from that of the stack with no layer, for an unknown cause. So the zero of these shifts is unsure by about that much, and those from the blank were mostly more negative than the measured ones. This layer's mean shift is negative from the blank and positive from the stack with no layer, so the calculation doesn't show which way it moves a threshold.", "threshold_shift_of_all_cells_V": {"mean": -0.195, "standard_error": 0.083, "cells": 126, "mean_from_the_stack_with_no_layer": 0.074}, "r2SCAN": {"vacuum_step_hafnia_less_silica_eV": -2.062, "slab_gap_eV": 2.234, "highest_filled_state_shares": {"O": 0.96, "Si": 0.03, "Hf": 0.0, "Sc": 0.01, "V": 0.0}, "lowest_empty_state_shares": {"O": 0.25, "Si": 0.0, "Hf": 0.01, "Sc": 0.03, "V": 0.71}, "threshold_shift_V": 1.035, "largest_force_left_eV_per_angstrom": 0.521, "dopants": {"Sc": {"effective_coordination_number": 4.06, "oxygen_bond_angstrom": 2.04, "share_of_its_oxygens_on_Si": 0.3, "share_of_its_oxygens_on_Hf": 0.5}, "V": {"effective_coordination_number": 3.81, "oxygen_bond_angstrom": 1.729, "share_of_its_oxygens_on_Si": 0.0, "share_of_its_oxygens_on_Hf": 0.5}}, "Si_O_Si_bridges": 45, "oxygens_on_one_Si": 6, "O_O_bonds": 0}, "structure_from_the_learned_potentials": {"cell_angstrom": [10.5, 10.5, 29.0], "elements": "O Si O Si O O O O O O Si O Si O O O O Si O Si O O O Si O O Si O O O O Si Si Si O O Si O Si O O O O O O O Si Si Si O Si O Si Si O Si O O O O Si O Si Si O O O O O O Si O O Hf O O O O O O O Hf O O Hf O O Hf Hf Hf Hf O O O O O Hf O O O O O Hf O Hf Hf Hf O Hf O Hf Hf O O O Hf O Hf Hf O O O O Hf O O O O O O Hf O O Hf O O Hf O O Hf Hf O O O Sc Sc O O O O O O O O O O V Sc V Sc O Sc Sc O O O", "tags": "1000110001011011010110111001100111110001110011100010011110000100000001001121121222111222111222112121122121211221121121122122122221122211211222111111111111111111111111", "positions_angstrom": [[1.397, 3.079, 10.538], [8.499, 0.38, 6.48], [6.005, 5.307, 8.072], [9.253, 5.872, 7.014], [6.677, 2.204, 12.12], [7.027, 3.545, 9.808], [2.183, 1.842, 8.26], [8.112, 10.235, 7.923], [0.698, 2.908, 6.34], [6.226, 8.972, 9.321], [9.8, 2.844, 7.187], [9.28, 5.335, 10.58], [1.039, 1.916, 9.413], [5.594, 0.103, 7.453], [5.669, 4.646, 12.542], [6.924, 0.955, 9.834], [1.512, 9.627, 7.929], [6.534, 8.086, 10.659], [10.091, 1.973, 8.523], [9.244, 6.842, 9.916], [4.629, 4.343, 10.068], [7.318, 10.379, 5.468], [6.13, 8.969, 11.921], [4.952, 5.41, 11.284], [0.569, 9.935, 16.264], [7.854, 5.862, 6.182], [1.434, 7.113, 6.165], [1.124, 9.375, 12.002], [2.575, 8.283, 9.954], [1.994, 0.681, 5.9], [9.397, 4.352, 7.553], [1.34, 8.072, 11.074], [1.771, 0.324, 11.757], [1.398, 3.058, 12.219], [9.893, 8.273, 18.141], [5.795, 6.628, 10.645], [5.011, 2.874, 6.265], [5.503, 6.865, 5.964], [4.252, 7.87, 5.972], [8.105, 7.707, 10.635], [1.492, 6.976, 12.247], [1.222, 0.562, 10.233], [9.069, 6.907, 8.278], [4.816, 9.271, 5.256], [0.11, 7.625, 10.168], [3.648, 5.963, 11.96], [6.73, 3.543, 13.053], [2.5, 8.381, 8.321], [2.096, 2.129, 6.656], [8.59, 2.023, 6.457], [2.881, 6.848, 13.085], [5.71, 4.23, 5.683], [5.738, 3.947, 8.948], [9.283, 4.137, 11.676], [8.157, 4.317, 12.855], [7.435, 2.232, 10.658], [8.978, 2.644, 11.02], [1.685, 7.072, 7.785], [0.053, 6.23, 6.047], [9.991, 10.393, 6.173], [1.025, 9.971, 6.399], [6.337, 7.196, 15.206], [6.66, 10.376, 8.635], [6.28, 5.552, 6.471], [3.852, 8.416, 7.439], [5.303, 1.534, 5.383], [3.381, 3.003, 6.23], [5.571, 2.79, 7.809], [1.128, 8.597, 5.57], [2.6, 3.494, 13.19], [5.718, 0.02, 5.83], [2.946, 6.941, 5.479], [4.715, 2.654, 19.682], [8.141, 9.338, 18.445], [6.392, 9.224, 21.924], [2.858, 5.418, 18.16], [1.114, 7.912, 19.91], [6.39, 3.977, 21.925], [1.151, 2.665, 19.836], [8.143, 3.651, 23.736], [8.142, 8.902, 23.737], [4.64, 5.091, 22.219], [10.165, 7.251, 15.333], [1.109, 0.129, 20.046], [9.88, 1.612, 19.698], [9.891, 9.225, 21.92], [1.149, 1.209, 23.684], [8.141, 10.34, 22.21], [1.224, 4.116, 18.352], [2.922, 1.54, 19.591], [8.15, 4.152, 18.259], [9.894, 1.25, 21.729], [4.643, 1.209, 23.683], [2.888, 3.978, 21.926], [9.936, 2.913, 17.966], [6.34, 5.433, 17.962], [4.642, 10.339, 22.211], [4.634, 7.881, 19.831], [1.139, 3.649, 23.744], [9.805, 0.345, 18.149], [1.056, 4.053, 16.143], [6.391, 6.501, 21.734], [2.891, 7.755, 23.315], [8.142, 5.354, 19.944], [2.89, 2.502, 23.311], [4.543, 4.159, 18.254], [9.892, 2.504, 23.312], [4.683, 5.358, 20.015], [1.153, 9.39, 18.387], [1.137, 8.902, 23.738], [1.141, 5.09, 22.218], [9.914, 6.8, 19.625], [6.43, 0.283, 17.874], [2.894, 1.255, 21.723], [8.107, 2.675, 19.744], [2.85, 6.785, 19.639], [4.637, 3.649, 23.739], [6.358, 6.751, 19.589], [4.515, 9.327, 18.377], [9.894, 3.974, 21.925], [8.134, 1.212, 23.681], [1.098, 5.368, 20.056], [1.147, 6.462, 23.687], [1.14, 10.341, 22.21], [8.082, 0.133, 20.061], [2.896, 6.505, 21.731], [2.89, 9.229, 21.929], [9.891, 6.501, 21.734], [8.143, 6.461, 23.689], [10.015, 5.494, 17.992], [6.401, 1.513, 19.524], [6.389, 1.252, 21.725], [4.642, 8.899, 23.737], [6.392, 7.753, 23.316], [8.599, 1.538, 15.744], [4.701, 0.136, 20.016], [9.892, 7.757, 23.313], [8.225, 4.703, 16.225], [6.403, 8.232, 18.04], [6.389, 2.504, 23.309], [8.143, 5.091, 22.216], [4.641, 6.458, 23.693], [2.798, 8.196, 18.125], [6.5, 2.879, 17.711], [6.308, 5.164, 15.764], [10.051, 5.401, 15.912], [9.536, 9.516, 14.068], [4.691, 8.998, 16.369], [6.441, 3.222, 14.619], [2.87, 0.183, 18.128], [2.631, 6.08, 14.478], [8.109, 9.124, 16.332], [3.36, 0.325, 12.024], [1.058, 1.506, 12.642], [6.185, 10.167, 14.76], [8.111, 7.869, 19.876], [6.272, 8.772, 15.826], [6.753, 1.569, 15.966], [9.773, 8.916, 15.496], [10.288, 1.432, 16.473], [3.656, 8.226, 13.365], [2.796, 4.279, 14.988], [4.731, 9.751, 12.961], [0.146, 4.062, 12.544], [2.867, 2.904, 18.005], [4.526, 4.381, 16.184]]}, "structure_after_r2SCAN": {"cell_angstrom": [10.5, 10.5, 29.0], "elements": "O Si O Si O O O O O O Si O Si O O O O Si O Si O O O Si O O Si O O O O Si Si Si O O Si O Si O O O O O O O Si Si Si O Si O Si Si O Si O O O O Si O Si Si O O O O O O Si O O Hf O O O O O O O Hf O O Hf O O Hf Hf Hf Hf O O O O O Hf O O O O O Hf O Hf Hf Hf O Hf O Hf Hf O O O Hf O Hf Hf O O O O Hf O O O O O O Hf O O Hf O O Hf O O Hf Hf O O O Sc Sc O O O O O O O O O O V Sc V Sc O Sc Sc O O O", "tags": "1000110001011011010110111001100111110001110011100010011110000100000001001121121222111222111222112121122121211221121121122122122221122211211222111111111111111111111111", "positions_angstrom": [[1.376, 3.01, 10.522], [8.499, 0.38, 6.48], [6.005, 5.307, 8.072], [9.253, 5.872, 7.014], [6.657, 2.369, 11.933], [7.112, 3.607, 9.698], [2.183, 1.842, 8.26], [8.112, 10.235, 7.923], [0.698, 2.908, 6.34], [6.219, 8.986, 9.311], [9.8, 2.844, 7.187], [9.499, 5.365, 10.478], [1.026, 1.854, 9.392], [5.594, 0.103, 7.453], [5.797, 4.964, 12.359], [6.945, 0.986, 9.79], [1.512, 9.627, 7.929], [6.271, 8.01, 10.606], [10.091, 1.973, 8.523], [9.118, 6.861, 9.903], [4.612, 4.254, 10.071], [7.318, 10.379, 5.468], [5.886, 8.863, 11.888], [4.723, 5.433, 11.213], [0.536, 10.133, 15.476], [7.854, 5.862, 6.182], [1.434, 7.113, 6.165], [1.068, 9.299, 12.046], [2.442, 8.288, 9.946], [1.994, 0.681, 5.9], [9.397, 4.352, 7.553], [1.145, 8.105, 10.971], [1.668, 0.258, 11.786], [1.374, 2.957, 12.176], [9.88, 8.462, 17.407], [5.192, 6.78, 10.476], [5.011, 2.874, 6.265], [5.503, 6.865, 5.964], [4.252, 7.87, 5.972], [7.737, 7.291, 10.614], [1.255, 6.818, 11.914], [1.174, 0.507, 10.244], [9.069, 6.907, 8.278], [4.816, 9.271, 5.256], [-0.242, 7.952, 10.198], [3.39, 5.573, 12.066], [6.756, 3.734, 12.777], [2.5, 8.381, 8.321], [2.096, 2.129, 6.656], [8.59, 2.023, 6.457], [2.493, 6.626, 12.931], [5.71, 4.23, 5.683], [5.738, 3.947, 8.948], [9.38, 4.164, 11.546], [8.214, 4.446, 12.647], [7.499, 2.282, 10.536], [9.041, 2.667, 10.931], [1.685, 7.072, 7.785], [0.053, 6.23, 6.047], [9.991, 10.393, 6.173], [1.025, 9.971, 6.399], [6.424, 7.49, 14.512], [6.66, 10.376, 8.635], [6.28, 5.552, 6.471], [3.852, 8.416, 7.439], [5.303, 1.534, 5.383], [3.381, 3.003, 6.23], [5.571, 2.79, 7.809], [1.128, 8.597, 5.57], [2.662, 3.246, 13.073], [5.718, 0.02, 5.83], [2.946, 6.941, 5.479], [4.658, 2.851, 18.993], [8.173, 9.566, 17.733], [6.368, 9.43, 21.165], [2.796, 5.579, 17.428], [1.099, 8.104, 19.146], [6.365, 4.183, 21.167], [1.157, 2.828, 19.086], [8.118, 3.857, 22.978], [8.118, 9.108, 22.978], [4.616, 5.297, 21.46], [9.987, 7.408, 14.593], [1.106, 0.309, 19.29], [9.821, 1.797, 18.953], [9.866, 9.431, 21.162], [1.124, 1.415, 22.925], [8.116, 10.546, 21.452], [1.169, 4.264, 17.659], [2.908, 1.719, 18.82], [8.14, 4.35, 17.529], [9.87, 1.456, 20.971], [4.618, 1.415, 22.924], [2.864, 4.184, 21.167], [9.826, 3.121, 17.36], [6.341, 5.698, 17.246], [4.618, 10.545, 21.453], [4.606, 8.075, 19.029], [1.115, 3.855, 22.985], [9.828, 0.55, 17.398], [0.861, 3.75, 15.547], [6.367, 6.707, 20.976], [2.866, 7.961, 22.557], [8.164, 5.569, 19.187], [2.866, 2.708, 22.552], [4.569, 4.373, 17.571], [9.867, 2.71, 22.553], [4.668, 5.571, 19.281], [1.11, 9.593, 17.61], [1.112, 9.108, 22.979], [1.117, 5.295, 21.46], [9.911, 6.973, 18.841], [6.469, 0.51, 17.151], [2.869, 1.461, 20.965], [8.05, 2.881, 19.081], [2.811, 6.978, 18.869], [4.612, 3.855, 22.981], [6.346, 6.988, 18.844], [4.435, 9.519, 17.582], [9.87, 4.18, 21.166], [8.11, 1.418, 22.922], [1.065, 5.559, 19.337], [1.123, 6.667, 22.929], [1.115, 10.547, 21.452], [8.088, 0.352, 19.327], [2.871, 6.711, 20.973], [2.865, 9.435, 21.17], [9.866, 6.707, 20.975], [8.118, 6.667, 22.931], [10.128, 5.698, 17.198], [6.371, 1.744, 18.805], [6.365, 1.457, 20.966], [4.618, 9.104, 22.978], [6.368, 7.959, 22.557], [8.636, 1.808, 15.055], [4.654, 0.32, 19.241], [9.867, 7.963, 22.554], [8.268, 4.975, 15.552], [6.392, 8.487, 17.258], [6.365, 2.71, 22.55], [8.119, 5.297, 21.458], [4.617, 6.664, 22.935], [2.754, 8.38, 17.346], [6.441, 3.127, 17.094], [6.35, 5.463, 15.098], [10.172, 5.498, 15.025], [9.328, 9.706, 13.319], [4.649, 9.194, 15.582], [6.392, 3.416, 14.3], [2.834, 0.388, 17.328], [1.903, 5.85, 14.233], [8.169, 9.371, 15.665], [3.239, 0.26, 12.1], [0.913, 1.446, 12.644], [6.261, 10.387, 14.232], [8.086, 8.077, 19.121], [6.361, 8.977, 15.27], [6.785, 1.684, 15.339], [9.747, 9.113, 14.714], [10.357, 1.758, 15.681], [3.355, 7.921, 13.264], [2.747, 4.15, 14.776], [4.454, 9.51, 13.005], [0.177, 4.03, 12.531], [2.905, 3.106, 17.19], [4.545, 4.756, 15.548]]}, "run_times": ["melt and quench of 2 cells with the learned potential PET-MAD, 64 runs (166 atoms): 2,687 to 6,491 s each on 4 vCPUs (AMD EPYC, Intel Xeon).", "r²SCAN relaxation, 128 runs (166 atoms): 112 to 1,077 s each on 16 vCPUs (AMD EPYC, Intel Xeon).", "HSE06 single point, 4 runs (166 atoms): 555 to 1,062 s each on 16 vCPUs (AMD EPYC, Intel Xeon)."]}